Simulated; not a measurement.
{"formula": "Zr5Si2Se2", "space_group": "Cmce", "property": "orbital make-up of the electronic states", "method": {"name": "r²SCAN, with Löwdin's projections of the states", "program": "our DFT code", "known_error": "In our tests on 61 crystals, our DFT code and VASP agreed within 0.05 eV on a centre and 1 point on a share nine times in ten, but another choice of orbitals often changes a share by 10 to 60% of itself, and typically moves a centre by 0.1 eV, or by 0.3 for an early metal's d and 0.7 for a metal's p."}, "notes": ["Our DFT code projects the states on free atoms' orbitals, made orthogonal by Löwdin's method, and our own script averages over energy, so counts and shares are approximate.", "A shell's centre is the mean energy of the middle 80% of its filled states, over all its element's atoms, and its marks are the means around their 10% and 90% points. Its count includes its share of the bonds, so a formally empty shell has one too.", "Energies are from the Fermi level, and states are counted down to −17 eV. A shell may have gaps between its marks, so its centre is a mean and needn't be a level. Weight in a distant band can pull a mark far out, and the centre too.", "Densities of states are of both spins, and are converged to about 5%, except beside narrow peaks and in dips. Those at the Fermi level are averaged over about 0.1 eV, so beside a steep edge they take in its tail.", "The rest of the states lies in shells that aren't named, such as most elements' outer s, or in no orbital, as between the atoms. Most metals' empty p shells aren't projected on, so their neighbours' counts and shares take in part of that weight.", "These states are calculated without spin–orbit coupling, which would split Se 4p."], "values": {"filled_shells": {"Zr 4d": {"electrons_per_atom": 3.2, "centre_eV": -2.46, "lower_mark_eV": -6.7, "upper_mark_eV": -0.4}, "Si 3p": {"electrons_per_atom": 2.9, "centre_eV": -3.47, "lower_mark_eV": -6.1, "upper_mark_eV": -2.1}, "Se 4p": {"electrons_per_atom": 4.5, "centre_eV": -5.23, "lower_mark_eV": -6.4, "upper_mark_eV": -3.6}}, "states_at_the_fermi_level_per_eV_per_atom": 0.39, "mean_states_per_eV_per_atom_in_ranges_from_the_fermi_level": {"−1.5 to 0 eV": 0.6, "−0.3 to 0 eV": 0.49, "0 to 0.3 eV": 0.52, "0 to 1.5 eV": 0.58}, "shares_at_the_fermi_level_percent": {"Zr 4d": 83, "Se 4p": 5, "Si 3p": 5, "the rest": 7}, "states_at_the_fermi_level_per_eV_per_atom_of_its_element": {"Zr 4d": 0.59, "Si 3p": 0.083, "Se 4p": 0.087}}, "structure": {"cell": {"a": 13.952, "b": 7.049, "c": 7}, "sites": [["Zr", "4a", 0, 0, 0], ["Zr", "16g", 0.129, 0.1689, 0.331], ["Si", "8f", 0, 0.1244, 0.6243], ["Se", "8d", 0.2036, 0, 0]], "relaxed_in": "r²SCAN", "starting_structure": "a calculated one from the Alexandria database"}, "ground_state": {"method": "r²SCAN", "program": "our DFT code", "energy_above_hull_meV_per_atom": 50, "magnetic_order": "none"}, "notes_on_the_results": {"notes": ["Within 1.5 eV of the Fermi level the density of states, per eV and atom and averaged over about 0.1 eV, is highest (0.85) at −1.20 eV. It stays above half of that from −1.53 to −0.63 eV, which reaches beyond those 1.5 eV. Within 1.5 eV of the Fermi level it is lowest (0.37) at −0.05 eV."]}, "run_times": {"this_property": ["Our DFT code, r²SCAN single point with density of states (18 atoms, 180 k-points, 1,210-point k-mesh for the density of states): 62 s on 16 vCPUs (AMD EPYC)."]}}